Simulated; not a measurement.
{"formula": "Mg2Al", "space_group": "Cmcm", "property": "orbital make-up of the electronic states", "method": {"name": "r²SCAN, with Löwdin's projections of the states", "program": "our DFT code", "known_error": "In our tests on 61 crystals, our DFT code and VASP agreed within 0.05 eV on a centre and 1 point on a share nine times in ten, but another choice of orbitals often changes a share by 10 to 60% of itself, and typically moves a centre by 0.1 eV, or by 0.3 for an early metal's d and 0.7 for a metal's p."}, "notes": ["Our DFT code projects the states on free atoms' orbitals, made orthogonal by Löwdin's method, and our own script averages over energy, so counts and shares are approximate.", "A shell's centre is the mean energy of the middle 80% of its filled states, over all its element's atoms, and its marks are the means around their 10% and 90% points. Its count includes its share of the bonds, so a formally empty shell has one too.", "Energies are from the Fermi level, and states are counted down to −17 eV. A shell may have gaps between its marks, so its centre is a mean and needn't be a level. Weight in a distant band can pull a mark far out, and the centre too.", "Densities of states are of both spins, and are converged to about 5%, except beside narrow peaks and in dips. Those at the Fermi level are averaged over about 0.1 eV, so beside a steep edge they take in its tail."], "caution": "Some of these results are doubtful; see the notes after them.", "values": {"filled_shells": {"Al 3p": {"electrons_per_atom": 2.9, "centre_eV": -3.18, "lower_mark_eV": -6.6, "upper_mark_eV": -0.7}}, "states_at_the_fermi_level_per_eV_per_atom": 0.43, "mean_states_per_eV_per_atom_in_ranges_from_the_fermi_level": {"−1.5 to 0 eV": 0.35, "−0.3 to 0 eV": 0.39, "0 to 0.3 eV": 0.4, "0 to 1.5 eV": 0.4}, "shares_at_the_fermi_level_percent": {"Al 3p": 37, "the rest": 63}, "states_at_the_fermi_level_per_eV_per_atom_of_its_element": {"Al 3p": 0.47}}, "structure": {"cell": {"a": 3.039, "b": 16.018, "c": 4.947}, "sites": [["Mg", "4c", 0, 0.1046, 0.25], ["Mg", "4c", 0, 0.7844, 0.25], ["Al", "4c", 0, 0.4486, 0.25]], "relaxed_in": "r²SCAN", "starting_structure": "a calculated one from the Open Quantum Materials Database"}, "ground_state": {"method": "r²SCAN", "program": "our DFT code", "energy_above_hull_meV_per_atom": 41, "magnetic_order": "none"}, "notes_on_the_results": {"notes": ["Within 1.5 eV of the Fermi level the density of states, per eV and atom and averaged over about 0.1 eV, is highest (0.43) at the Fermi level. Within 1.5 eV of the Fermi level it is lowest (0.30) at −1.15 eV.", "The rest of the states lies in shells that aren't named, such as most elements' outer s, or in no orbital, as between the atoms. At the Fermi level it is so large that the named shells are a poor description. Most metals' empty p shells aren't projected on, so their neighbours' counts and shares take in part of that weight.", "The remaining notes are on the crystal's structure and ground state.", "Another structure of this formula, one built by analogy with a form of Mg₂In, in space group P-62m, lies 13 meV per atom below the crystal."]}, "run_times": {"this_property": ["Our DFT code, r²SCAN single point with density of states (6 atoms, 1,008 k-points, 6,292-point k-mesh for the density of states): 18 s on 16 vCPUs (Intel Xeon)."]}}